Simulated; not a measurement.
{"formula": "HfZrCo2Ir2Zn2", "space_group": "P-4m2", "property": "electric field gradients and quadrupole couplings", "method": {"name": "r²SCAN", "program": "dft", "known_error": "These runs use the DFT code's usual PAW data, as the ground state did."}, "notes": ["The gradients are for atoms at rest. Vzz is the tensor's principal value of largest size. A coupling is the size of eQVzz/h, for the isotope's tabulated quadrupole moment Q (Stone, IAEA, INDC(NDS)-0833, 2021). A site's number counts its element's sites in the structure's order.", "Spin–orbit coupling is left out, which can move the gradients at and beside Hf and Ir. In our tests it moved some heavy elements' by next to nothing, and Bi's in Bi₂Se₃ by over half.", "The gradients are those of the magnetic state, whose order, uneven filling of the orbitals or slight distortion can give a site a gradient or an asymmetry that the structure's symmetry forbids. Where it makes a site's atoms differ, the largest is given. An NQR line leaves out the hyperfine field of that order, which would split it.", "The remaining notes are on the crystal's structure and ground state.", "r²SCAN puts the magnetic metals Cr, Fe and Co too low in energy beside many of their compounds, so one that has been made can seem unstable, most of all where that element is among its competing phases.", "r²SCAN can give a metal moments that are too large, or that the real one lacks, and can choose the wrong order."], "caution": "Some of these results are doubtful; see the notes after them.", "values": {"sites": {"Hf": {"Vzz_1e21_V_per_m2": -1.15, "asymmetry": 0.09, "isotope": "177Hf", "quadrupole_coupling_size_MHz": 93.9, "highest_NQR_line_MHz": 20.1}, "Zr": {"Vzz_1e21_V_per_m2": -0.53, "asymmetry": 0.26, "isotope": "91Zr", "quadrupole_coupling_size_MHz": 2.25, "highest_NQR_line_MHz": 0.667}, "Co": {"Vzz_1e21_V_per_m2": -0.39, "asymmetry": 0.37, "isotope": "59Co", "quadrupole_coupling_size_MHz": 3.95, "highest_NQR_line_MHz": 0.836}, "Ir": {"Vzz_1e21_V_per_m2": 2.11, "asymmetry": 0.78, "Vzz_axis": "at right angles to c", "isotope": "191Ir", "quadrupole_coupling_size_MHz": 41.7, "highest_NQR_line_MHz": 22.8}, "Zn1": {"Vzz_1e21_V_per_m2": -0.14, "asymmetry": 0.86, "isotope": "67Zn", "quadrupole_coupling_size_MHz": 0.408, "highest_NQR_line_MHz": 0.11}, "Zn2": {"Vzz_1e21_V_per_m2": 0.19, "asymmetry": 0.51, "isotope": "67Zn", "quadrupole_coupling_size_MHz": 0.572, "highest_NQR_line_MHz": 0.164}}}, "structure": {"cell": {"a": 4.402, "c": 6.12}, "sites": [["Hf", "1a", 0, 0, 0], ["Zr", "1c", 0.5, 0.5, 0.5], ["Co", "2g", 0, 0.5, 0.2481], ["Ir", "2g", 0, 0.5, 0.7521], ["Zn", "1b", 0.5, 0.5, 0], ["Zn", "1d", 0, 0, 0.5]], "relaxed_in": "r²SCAN", "starting_structure": "a calculated one from the Open Quantum Materials Database"}, "ground_state": {"method": "r²SCAN", "program": "dft", "energy_above_hull_meV_per_atom": 104, "magnetic_order": "antiferromagnetic"}, "notes_on_the_results": {"notes": ["By Löwdin's projections in the DFT code, Ir's d orbitals hold 8.20 electrons, and dxy + dx²−y² − (dxz + dyz)/2 − dz² is 0.00, with z along the axis of Vzz. These counts move charge from anions to cations, so they compare only between sites with like neighbours, and to about 0.03 electron. A positive imbalance makes Vzz more positive, but uneven p orbitals, which aren't counted, often outweigh it.", "The gradient at Ir is less sure than the known error says.", "At Hf, Zr, Co, Zn1 and Zn2, a coarser mesh of k-points may change the gradient by up to a quarter, or by 0.04 × 10²¹ V/m² where it is small.", "Where the asymmetry is near 1, Vzz's sign and axis say little."]}, "run_times": {"this_property": ["r²SCAN single point with electric field gradients (16 atoms, 800 k-points, spin-polarised): 4.2 min on 16 vCPUs (Intel Xeon).", "r²SCAN single point with electric field gradients on a coarser k-mesh as a check (16 atoms, 360 k-points, spin-polarised): 2.0 min on 16 vCPUs (Intel Xeon).", "r²SCAN single point (16 atoms, 400 k-points, spin-polarised): 2.5 min on 16 vCPUs (Intel Xeon).", "Together these used 2.3 vCPU-hours."]}}